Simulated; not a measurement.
{"formula": "Mg2AlTaN4", "space_group": "Pmn2_1", "property": "electric field gradients and quadrupole couplings", "method": {"name": "r²SCAN", "program": "dft", "known_error": "In our tests on 74 crystals, 83 quadrupole couplings of various elements lay typically 10% from the measured ones, and within 25% four times in five, though small ones can be far off."}, "notes": ["The gradients are for atoms at rest. Vzz is the tensor's principal value of largest size. A coupling is the size of eQVzz/h, for the isotope's tabulated quadrupole moment Q (Stone, IAEA, INDC(NDS)-0833, 2021). A site's number counts its element's sites in the structure's order.", "Spin–orbit coupling is left out, which can move the gradients at and beside Ta. In our tests it moved some heavy elements' by next to nothing, and Bi's in Bi₂Se₃ by over half.", "The remaining notes are on the crystal's structure and ground state.", "The gap in r²SCAN is typically 20 to 30% too narrow, by our tests."], "caution": "Some of these results are doubtful; see the notes after them.", "structure": {"cell": {"a": 6.572, "b": 5.822, "c": 5.156}, "sites": [["Mg", "4b", 0.2498, 0.1669, 0], ["Al", "2a", 0, 0.3327, 0.4915], ["Ta", "2a", 0, 0.6586, 0.9934], ["N", "2a", 0, 0.3492, 0.1252], ["N", "2a", 0, 0.6388, 0.6194], ["N", "4b", 0.2466, 0.1827, 0.589]], "relaxed_in": "r²SCAN", "starting_structure": "a calculated one from the Alexandria database"}, "values": {"sites": {"Mg": {"Vzz_1e21_V_per_m2": -0.98, "asymmetry": 0.5, "isotope": "25Mg", "quadrupole_coupling_size_MHz": 4.7, "highest_NQR_line_MHz": 1.35}, "Al": {"Vzz_1e21_V_per_m2": -0.61, "asymmetry": 0.68, "Vzz_axis": "along a", "isotope": "27Al", "quadrupole_coupling_size_MHz": 2.16, "highest_NQR_line_MHz": 0.603}, "Ta": {"Vzz_1e21_V_per_m2": 15.4, "asymmetry": 0.93, "isotope": "181Ta", "quadrupole_coupling_size_MHz": 1183, "highest_NQR_line_MHz": 230}, "N1": {"Vzz_1e21_V_per_m2": 0.98, "asymmetry": 0.24, "isotope": "14N", "quadrupole_coupling_size_MHz": 0.483, "highest_NQR_line_MHz": 0.391}, "N2": {"Vzz_1e21_V_per_m2": 1.25, "asymmetry": 0.2, "isotope": "14N", "quadrupole_coupling_size_MHz": 0.616, "highest_NQR_line_MHz": 0.493}, "N3": {"Vzz_1e21_V_per_m2": 1.01, "asymmetry": 0.98, "isotope": "14N", "quadrupole_coupling_size_MHz": 0.498, "highest_NQR_line_MHz": 0.495}}}, "ground_state": {"method": "r²SCAN", "program": "dft", "energy_above_hull_meV_per_atom": 54, "magnetic_order": "none"}, "notes_on_the_results": {"notes": ["By Löwdin's projections, Al's p orbital along the axis of Vzz holds 0.51 electrons, and the two across it 0.52 each on average. These counts move charge from anions to cations, so they compare only between sites with like neighbours, and to about 0.03 electron. In our tests an imbalance of under 0.2 electron followed the gradient poorly.", "Where the asymmetry is near 1, Vzz's sign and axis say little."]}, "run_times": {"this_property": ["r²SCAN single point with electric field gradients (16 atoms, 200 k-points): 16 s on 4 vCPUs (AMD EPYC).", "r²SCAN single point (16 atoms, 200 k-points): 26 s on 4 vCPUs (AMD EPYC).", "Together these used 2.8 vCPU-minutes."]}}